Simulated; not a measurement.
{"formula": "MnAl5", "space_group": "I4/mcm", "property": "electric field gradients and quadrupole couplings", "method": {"name": "r²SCAN", "program": "dft", "known_error": "In our tests on 74 crystals, none a known magnet or with a U, 83 quadrupole couplings lay typically 10% from the measured ones, but small ones can be far off, and in four salts with nearly degenerate d orbitals Fe's Mössbauer splittings were mostly 1.6 to 3 times too large."}, "notes": ["The gradients are for atoms at rest. Vzz is the tensor's principal value of largest size. A coupling is the size of eQVzz/h, for the isotope's tabulated quadrupole moment Q (Stone, IAEA, INDC(NDS)-0833, 2021). A site's number counts its element's sites in the structure's order.", "The gradients are those of the magnetic state, whose order, uneven filling of the orbitals or slight distortion can give a site a gradient or an asymmetry that the structure's symmetry forbids. Where it makes a site's atoms differ, the largest is given. An NQR line leaves out the hyperfine field of that order, which would split it.", "The remaining notes are on the crystal's structure and ground state.", "r²SCAN can give a metal moments that are too large, or that the real one lacks, and can choose the wrong order."], "caution": "Some of these results are doubtful; see the notes after them.", "values": {"sites": {"Mn": {"Vzz_1e21_V_per_m2": 0.4, "asymmetry": 0.0, "isotope": "55Mn", "quadrupole_coupling_size_MHz": 3.16, "highest_NQR_line_MHz": 0.949}, "Al1": {"Vzz_1e21_V_per_m2": -4.04, "asymmetry": 0.0, "Vzz_axis": "along c (towards a neighbouring Mn)", "isotope": "27Al", "quadrupole_coupling_size_MHz": 14.3, "highest_NQR_line_MHz": 4.3}, "Al2": {"Vzz_1e21_V_per_m2": 2.45, "asymmetry": 0.8, "Vzz_axis": "at 81° to its shortest bond (to Mn)", "isotope": "27Al", "quadrupole_coupling_size_MHz": 8.69, "highest_NQR_line_MHz": 2.38}}}, "structure": {"cell": {"a": 6.303, "c": 9.858}, "sites": [["Mn", "4a", 0, 0, 0.25], ["Al", "4c", 0, 0, 0], ["Al", "16l", 0.1601, 0.6601, 0.1445]], "relaxed_in": "r²SCAN", "starting_structure": "a calculated one from the Alexandria database"}, "ground_state": {"method": "r²SCAN", "program": "dft", "energy_above_hull_meV_per_atom": 89, "magnetic_order": "antiferromagnetic"}, "notes_on_the_results": {"notes": ["By Löwdin's projections, Al1's p orbital along the axis of Vzz holds 0.87 electrons, and the two across it 0.69 each on average; Al2's p orbital along the axis of Vzz holds 0.61 electrons, and the two across it 0.75 each on average. These counts move charge from anions to cations, so they compare only between sites with like neighbours, and to about 0.03 electron. In our tests an imbalance of under 0.2 electron followed the gradient poorly.", "At Mn, a coarser mesh of k-points may change the gradient by up to a quarter, or by 0.04 × 10²¹ V/m² where it is small."]}, "run_times": {"this_property": ["r²SCAN single point with electric field gradients, 2 runs (24 atoms, spin-polarised): 17 s (216 k-points) and 20 s (490 k-points) on 16 vCPUs (AMD EPYC).", "r²SCAN single point (24 atoms, 216 k-points, spin-polarised): 18 s on 16 vCPUs (AMD EPYC).", "Together these used 15 vCPU-minutes."]}}